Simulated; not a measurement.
{"fragment": "CH2CH(CH2)NH2", "formula": "C3H7N", "face": "NiAl(100)", "about": "Part of a network of reactions for the thermal atomic layer deposition of NiAl on itself. The slab was cut from the crystal at rev-vdW-DF2's lattice (a = 2.881 Å), and is 8.6 Å thick, with its lowest 57% of atoms held and Al outermost. In rev-vdW-DF2 its surface energy is 26% above that of the lowest face that was tried, (110), at chemical potentials midway between those of the film's equilibria with its two neighbouring solids. In rev-vdW-DF2's tests of this slab with Cl, CO and an adatom, a finer k-mesh than the energies' moved an energy of adsorption by up to 0.02 eV (1.4%), a wider cell (where the site was the same) by 0.007 eV (0.4%), and more held layers by 0.03 eV (1.9%), where the percentages are of those energies' mean size.", "method": "Plane-wave PAW DFT. rev-vdW-DF2 made the structures and vibrations, from starts that learned potentials proposed, and r²SCAN+rVV10, optB88-vdW and RPBE are single points on those structures. optB88-vdW is close kin to rev-vdW-DF2, so their agreement shows little, and RPBE has no dispersion, so it binds large fragments too weakly. A star marks what is adsorbed. Each fragment is alone in its cell on a clean face, where a film that grows is crowded and rough. Energies are electronic, with no zero-point energy unless they say so. The slab is Al48Ni36, with its lowest 48 atoms held, in a cell of 1.00 nm² by 25 Å, with a dipole correction. Its k-mesh is 2×2 shifted for structures and 3×3 shifted for energies, which are extrapolated from a Gaussian smearing of 0.2 eV. Each energy had a search for lower electronic states. rev-vdW-DF2's also tested for a magnet, and the other methods have spin only where it found one. Free molecules and solids were relaxed in rev-vdW-DF2 too, in cells and meshes of their own, and each method has one cutoff for them and the slab. Atoms count as bonded within 1.22 times the sum of their covalent radii plus 0.1 Å, and hollows of different stacking aren't told apart. Wavenumbers are with the slab held still, so by the reduced mass the stretch of a bond to one of its atoms is too low, by up to about half where that atom is much the lighter.", "search": "The learned potential PET-MAD relaxed 112 starts, which were made by docking it at random sites. It then tried 64 changes to the lowest. Another learned potential relaxed 144 more starts. DFT relaxed 2 of the proposed structures.", "known_errors": ["Against 9 binding energies of H, O and small molecules on Ru, Rh and Ir, derived from measurements, the mean absolute error was 0.33 eV (29% of the mean size) in rev-vdW-DF2, 0.49 (43%) in r²SCAN+rVV10, 0.33 (29%) in optB88-vdW and 0.29 (25%) in RPBE. In rev-vdW-DF2, all of them were too strong. RPBE's error is mostly that of NH₃ and two alkanes, which it binds too weakly or not at all. In rev-vdW-DF2, 7 differences between them of over 0.2 eV (0.61 on average) were 25% off, and 100% had the right sign. So rev-vdW-DF2 missed our pass mark (0.2 eV and 25%, with differences under 50% off and 85% right in sign). Trends between faces are barely tested. No measured case had a halogen, a precursor or a large ligand, or was on Mo or a compound.", "A random 75 early fragments were searched again, about three times as hard and from another seed. In rev-vdW-DF2 that found a state over 0.1 eV lower (3% of a mean formation energy) in 6 of them, by at most 0.8 eV. The larger ones among them had had about 50 to 65 starts on PET-MAD, where later ones have 112."], "first_starts_that_became_something_else_on_PET-MAD": {"CH2CHCH2* + NH2*": 5, "CH2C(CH2)NH2* + H*": 4, "cyclo[CH(NH2)CH2CH2]*": 1}, "formation_energy_eV": {"reaction": "3 CH4(g) + NH3(g) → CH2CH(CH2)NH2* + 4 H2(g)", "rev-vdW-DF2": 0.46, "r²SCAN+rVV10": 0.59, "optB88-vdW": 0.36, "RPBE": 1.89, "range": "1.53 eV, 185% of their mean size (0.23 eV without RPBE)", "signs": "agree"}, "in_rev-vdW-DF2": {"bonded": "C to 1 Al (×2); N to 1 Al", "bonds_to_the_slab_Å": {"C1–Al(s)": [2.05], "C6–Al(s)": [2.05], "N9–Al(s)": [2.01]}, "own_bonds_Å": {"C1–C4": 1.54, "C4–C6": 1.54, "C4–N9": 1.51}, "bader_charge_e": -1.54, "bader_charges_e": {"C1": -0.63, "C4": 0.3, "C6": -0.63, "N9": -1.21}, "work_function_eV": {"clean": 4.22, "with_it": 3.62}, "largest_move_of_a_slab_atom_Å": 0.2, "poses_and_their_eV_above_it_on_the_structures_mesh": [["C to 1 Al (×2); N to 1 Al", 0.0], ["C to 1 Al (×2); N to 1 Al", 0.18]], "structure_Å": "C1 0.00 0.00 2.12; H2 -1.03 -0.23 2.44; H3 0.30 0.89 2.71; C4 0.91 -1.17 2.53; H5 1.01 -1.15 3.63; C6 0.50 -2.60 2.12; H7 -0.54 -2.76 2.44; H8 1.10 -3.31 2.71; N9 2.29 -0.90 1.98; H10 2.63 0.01 2.32; H11 2.95 -1.61 2.32; Al(s) -0.10 0.59 0.15; Al(s) 0.65 -3.18 0.15; Al(s) 2.35 -0.90 -0.03"}, "run_times": ["a search for a fragment's poses with the learned potential PET-MAD (95 atoms): 517 s on 16 vCPUs (AMD EPYC).", "relaxations with a learned potential, and not DFT (95 atoms): 13 s on one shared H100.", "rev-vdW-DF2 relaxation of a slab, 3 runs (84 to 95 atoms): 53 to 234 s each on 16 vCPUs (AMD EPYC, Intel Xeon).", "rev-vdW-DF2 single point on a slab, with a search for lower electronic states, 3 runs (84 to 95 atoms): 25 to 516 s each on 16 vCPUs (AMD EPYC, Intel Xeon).", "r²SCAN+rVV10 single point on a slab, with a search for lower electronic states, 2 runs (84 to 95 atoms): 126 to 214 s each on 16 vCPUs (AMD EPYC, Intel Xeon).", "optB88-vdW single point on a slab, with a search for lower electronic states, 2 runs (84 to 95 atoms): 37 to 66 s each on 16 vCPUs (AMD EPYC, Intel Xeon).", "RPBE single point on a slab, with a search for lower electronic states, 2 runs (84 to 95 atoms): 34 to 58 s each on 16 vCPUs (AMD EPYC, Intel Xeon).", "rev-vdW-DF2 force constants of an adsorbate by finite differences in the DFT code, 2 runs (95 atoms): 526 to 802 s each on 16 vCPUs (Intel Xeon)."]}